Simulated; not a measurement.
{"fragment": "SiBrI3", "formula": "SiBrI3", "face": "HfSi(210)", "about": "Part of a network of reactions for the thermal atomic layer deposition of HfSi on itself. The slab was cut from the crystal at rev-vdW-DF2's lattice (a = 6.878, b = 3.778, c = 5.234 Å), and is 6.0 Å thick, with its lowest 42% of atoms held and Si outermost. In rev-vdW-DF2 it had the lowest surface energy of 39 endings of 9 low-index faces that aren't polar, each in its smallest cell, at chemical potentials midway between those of the film's equilibria with its two neighbouring solids. In rev-vdW-DF2's tests of this slab with Cl, CO and an adatom, a finer k-mesh than the energies' moved an energy of adsorption by up to 0.004 eV (0.2%), a wider cell (where the site was the same) by 0.009 eV (0.5%), and more held layers by 0.07 eV (4.1%), where the percentages are of those energies' mean size.", "method": "Plane-wave PAW DFT. rev-vdW-DF2 made the structures and vibrations, from starts that learned potentials proposed, and r²SCAN+rVV10, optB88-vdW and RPBE are single points on those structures. optB88-vdW is close kin to rev-vdW-DF2, so their agreement shows little, and RPBE has no dispersion, so it binds large fragments too weakly. A star marks what is adsorbed. Each fragment is alone in its cell on a clean face, where a film that grows is crowded and rough. Energies are electronic, with no zero-point energy unless they say so. The slab is Hf24Si24, with its lowest 20 atoms held, in a cell of 1.07 nm² by 22.5 Å, with a dipole correction. Its k-mesh is 2×2 shifted for structures and 3×3 for energies, which are extrapolated from a Gaussian smearing of 0.2 eV. Each energy had a search for lower electronic states. rev-vdW-DF2's also tested for a magnet, and the other methods have spin only where it found one. Free molecules and solids were relaxed in rev-vdW-DF2 too, in cells and meshes of their own, and each method has one cutoff for them and the slab. Atoms count as bonded within 1.22 times the sum of their covalent radii plus 0.1 Å, and hollows of different stacking aren't told apart. Wavenumbers are with the slab held still, so by the reduced mass the stretch of a bond to one of its atoms is too low, by up to about half where that atom is much the lighter.", "search": "The learned potential PET-MAD relaxed 112 starts, which were made by bringing the free molecule down onto the face, and as that could put its centre on the slab, 72 more that were docked. It then tried 96 changes to the lowest. Another learned potential relaxed 144 more starts. DFT relaxed 3 of the proposed structures.", "known_errors": ["Against 9 binding energies of H, O and small molecules on Ru, Rh and Ir, derived from measurements, the mean absolute error was 0.33 eV (29% of the mean size) in rev-vdW-DF2, 0.49 (43%) in r²SCAN+rVV10, 0.33 (29%) in optB88-vdW and 0.29 (25%) in RPBE. In rev-vdW-DF2, all of them were too strong. RPBE's error is mostly that of NH₃ and two alkanes, which it binds too weakly or not at all. In rev-vdW-DF2, 7 differences between them of over 0.2 eV (0.61 on average) were 25% off, and 100% had the right sign. So rev-vdW-DF2 missed our pass mark (0.2 eV and 25%, with differences under 50% off and 85% right in sign). Trends between faces are barely tested. No measured case had a halogen, a precursor or a large ligand, or was on Mo or a compound.", "A random 75 early fragments were searched again, about three times as hard and from another seed. In rev-vdW-DF2 that found a state over 0.1 eV lower (3% of a mean formation energy) in 6 of them, by at most 0.8 eV. The larger ones among them had had about 50 to 65 starts on PET-MAD, where later ones have 112."], "first_starts_that_became_something_else_on_PET-MAD": {"SiBrI* + 2 I*": 24, "SiBrI2* + I*": 24, "SiI2* + Br* + I*": 12, "SiI* + Br* + 2 I*": 6, "others": 10}, "doubts": ["Some of these results are doubtful; see the notes after them."], "notes_on_the_results": {"doubts": ["It has a pose in rev-vdW-DF2 that counts as broken, though its Si–I distance is only 3.27 Å, so whether it stays whole depends on where a bond is taken to end."]}, "run_times": ["a search for a fragment's poses with the learned potential PET-MAD (53 atoms): 484 s on 16 vCPUs (Intel Xeon).", "relaxations with a learned potential, and not DFT (53 atoms): 18 s on one shared H100.", "rev-vdW-DF2 relaxation of a slab, 4 runs (48 to 53 atoms): 69 to 132 s each on 16 vCPUs (AMD EPYC, Intel Xeon).", "rev-vdW-DF2 single point on a slab, with a search for lower electronic states, 2 runs (48 atoms): 25 to 248 s each on 16 vCPUs (Intel Xeon).", "r²SCAN+rVV10 single point on a slab, with a search for lower electronic states (48 atoms): 90 s on 16 vCPUs (AMD EPYC).", "optB88-vdW single point on a slab, with a search for lower electronic states (48 atoms): 50 s on 16 vCPUs (AMD EPYC).", "RPBE single point on a slab, with a search for lower electronic states (48 atoms): 24 s on 16 vCPUs (AMD EPYC)."]}